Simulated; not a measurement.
{"formula": "CaIrSi2", "space_group": "Cmcm", "property": "plasma frequency and Fermi velocity", "method": {"name": "r²SCAN", "program": "The DFT code and BoltzTraP2 26.3.1", "known_error": "In our tests on 28 metals, its plasma frequencies missed the measured ones by 13% in the median and were mostly too high, most of all in the magnets Fe and FeSn, at 1.7 and 2.6 times the measured."}, "notes": ["BoltzTraP2 interpolated the bands from 1576 irreducible k-points. The sums over the Fermi surface are at 300 K, without spin–orbit coupling. The plasma frequency is Drude's, unscreened. All electrons are taken to have one mean free path λ, which isn't calculated. Correlations that make electrons heavier are left out."], "caution": "The crystal's structure or ground state is in some doubt; see the notes after the results.", "structure": {"cell": {"a": 3.989, "b": 10.813, "c": 6.76}, "sites": [["Ca", "4c", 0, 0.0604, 0.25], ["Ir", "4c", 0, 0.7875, 0.25], ["Si", "8f", 0, 0.3331, 0.0538]], "relaxed_in": "r²SCAN", "starting_structure": "a calculated one from the Alexandria database"}, "values": {"plasma_frequency_eV": 4.4, "rms_fermi_velocity_1e5_m_per_s": 6.47, "resistivity_times_mean_free_path_1e-16_ohm_m2": 17.5, "lowest_plasma_frequency_eV": 3.33, "highest_plasma_frequency_eV": 5.45, "resistivity_times_mean_free_path_along_best_axis_1e-16_ohm_m2": 12.2, "resistivity_times_mean_free_path_along_worst_axis_1e-16_ohm_m2": 27.4}, "ground_state": {"method": "r²SCAN", "program": "dft", "energy_above_hull_meV_per_atom": 75, "magnetic_order": "none"}, "notes_on_the_results": {"notes": ["The plasma frequency is 5.45 eV along a, 4.17 along c and 3.33 along b, with a root mean square of 4.40. On their own k-mesh, these sums have 0.32 states per eV and atom at the Fermi level.", "The resistivity times λ is 12.2 × 10⁻¹⁶ Ω m² along a, 18.9 along c and 27.4 along b, with a harmonic mean of 17.5.", "The remaining notes are on the crystal's structure and ground state.", "Another structure of this formula, one from OQMD in space group Cmcm too but with its atoms arranged differently, lies 56 meV per atom below the crystal."]}, "run_times": {"this_property": ["r²SCAN single point with band energies (8 atoms, 300 k-points, bands at 102 k-points): 9 s on 4 vCPUs (AMD EPYC).", "r²SCAN single point with band energies, 6 runs (8 atoms, 300 k-points): from 5 s (bands at 320 k-points) to 31 s (bands at 1,576 k-points) on 16 vCPUs, summing to 66 s.", "BoltzTraP2, band interpolation and Boltzmann transport, 4 runs (8 atoms, 5 bands): from 5 s (102 irreducible k-points) to 17 s (1,576 irreducible k-points) on 4 vCPUs (AMD EPYC), summing to 36 s.", "Together these used 21 vCPU-minutes."]}}